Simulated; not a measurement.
{"formula": "C26H38N2", "space_group": "P-1", "property": "refractive index and optical absorption", "method": {"name": "r²SCAN+rVV10 by independent particles, moved to HSE06's gap, without excitons, local fields, phonons or spin–orbit coupling", "program": "dft", "known_error": "In our tests on three crystals of molecules or rare-gas atoms the refractive index was 6 to 9% too high, partly because their relaxed cells are denser than the measured ones."}, "notes": ["Local fields, which are strong in a molecule or a molecular ion, would lower the index most along its bonds, and can halve the birefringence.", "The onsets rest on HSE06's gap, which is too narrow in such crystals, and leave out excitons, which lower a real edge and so take back much of that error, or reverse it. In our two tests, that gap lay 0.3 and 0.4 eV above the measured edge of absorption.", "Coordinates of k are in the reciprocal axes of the conventional cell.", "The remaining notes are on the crystal's structure and ground state.", "In a crystal of molecules, the gap in r²SCAN+rVV10 was typically 35 to 45% narrower than by G₀W₀ in our tests."], "structure": {"cell": {"a": 6.066, "b": 9.256, "c": 10.55, "alpha": 113.83, "beta": 93.34, "gamma": 96.09}, "sites": [["C", "2i", 0.0154, 0.1247, 0.2237], ["C", "2i", 0.0442, 0.5942, 0.7184], ["C", "2i", 0.1288, 0.2906, 0.245], ["C", "2i", 0.1555, 0.3454, 0.026], ["C", "2i", 0.235, 0.2793, 0.1143], ["C", "2i", 0.2636, 0.3386, 0.9112], ["C", "2i", 0.294, 0.898, 0.4565], ["C", "2i", 0.31, 0.3516, 0.3696], ["C", "2i", 0.323, 0.0622, 0.5758], ["C", "2i", 0.422, 0.2006, 0.0797], ["C", "2i", 0.421, 0.737, 0.239], ["C", "2i", 0.4538, 0.265, 0.8803], ["C", "2i", 0.4706, 0.8061, 0.0346], ["H", "2i", 0.0316, 0.5271, 0.3026], ["H", "2i", 0.0088, 0.4049, 0.047], ["H", "2i", 0.07, 0.8649, 0.6852], ["H", "2i", 0.1079, 0.9277, 0.8683], ["H", "2i", 0.1135, 0.5909, 0.6241], ["H", "2i", 0.1375, 0.0427, 0.2126], ["H", "2i", 0.124, 0.8685, 0.4039], ["H", "2i", 0.183, 0.6306, 0.8003], ["H", "2i", 0.202, 0.3944, 0.8459], ["H", "2i", 0.2094, 0.0638, 0.6527], ["H", "2i", 0.2344, 0.362, 0.464], ["H", "2i", 0.2424, 0.7037, 0.203], ["H", "2i", 0.2806, 0.1497, 0.5347], ["H", "2i", 0.3192, 0.8082, 0.4985], ["H", "2i", 0.3226, 0.8645, 0.0568], ["H", "2i", 0.395, 0.4692, 0.387], ["H", "2i", 0.4348, 0.2712, 0.355], ["H", "2i", 0.4878, 0.1457, 0.1444], ["H", "2i", 0.4718, 0.6457, 0.2731], ["N", "2i", 0.4495, 0.8941, 0.3555]], "relaxed_in": "r²SCAN+rVV10", "starting_structure": "a measured one from the Crystallography Open Database"}, "values": {"refractive_index_at_long_wavelengths": 1.68, "electronic_permittivity": 2.83, "refractive_index_at_589_nm": 1.71, "refractive_index_at_589_nm_by_polarisation": {"at 52° from b": 1.58, "at 40° from a": 1.75, "at 22° from c": 1.79}, "birefringence_at_long_wavelengths": 0.193, "birefringence_at_589_nm": 0.216, "abbe_number": 35, "onset_of_direct_absorption_at_1_per_μm_eV": 5.04, "onset_above_band_gap_eV": 0.04, "onset_of_direct_absorption_at_10_per_μm_eV": 5.67, "direct_absorption_at_589_nm_per_μm": 0, "efficiency_of_an_ideal_solar_cell_0.5_μm_thick_by_direct_absorption_percent": 0.0}, "ground_state": {"method": "r²SCAN+rVV10", "program": "dft", "energy_above_hull_meV_per_atom": 104, "magnetic_order": "none"}, "notes_on_the_results": {"notes": ["Every transition is moved up by 1.01 eV, which makes the least direct gap 5.04 eV, as in HSE06. The band gap in HSE06 is 5.00 eV, and without phonons nothing is absorbed between the two.", "The transition across r²SCAN+rVV10's least direct gap, at a point near k = (0.43, −0.36, 0.39), is weak: its Kane energy 2|p|²/m is 0.12 eV, as a mean over polarisations. That is summed over the 2 transitions within about 0.03 eV of the lowest. The first transition at that point whose mean Kane energy is 1 eV or more lies 0.94 eV higher.", "Some polarisation reaches 1 per μm at 5.04 eV, and at 5.87 eV all of them do, a spread of 0.83 eV. The first polarisation lies at 30° from c and the last at 50° from b, 78° apart.", "Up to 12 eV, the mean ε₂, smoothed by 0.1 eV, has a peak of 5.6 at 6.1 eV.", "The remaining notes are on the crystal's structure and ground state.", "Its volume ends 6% smaller than in the measured structure from which it began. The calculation leaves out thermal and zero-point expansion."]}, "run_times": {"this_property": ["HSE06 single point with band energies (66 atoms, 12 k-points, bands at 8 k-points): 51 s on 16 vCPUs (Intel Xeon).", "r²SCAN+rVV10 single point with independent-particle optics (66 atoms, 36 k-points, 18-point k-mesh for the optics, 218 bands, k·p interpolation between the k-points): 58 s on 16 vCPUs (Intel Xeon).", "r²SCAN+rVV10 single point with independent-particle optics (66 atoms, 36 k-points, 1 k-point for the optics, 94 empty bands): 27 s on 16 vCPUs (Intel Xeon).", "Together these used 36 vCPU-minutes."]}}